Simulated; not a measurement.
{"formula": "BiTaO4", "space_group": "Pnna", "property": "vacancy", "of": {"defect": "Bi vacancy", "charge": 0}, "method": {"name": "r²SCAN supercell, relaxed in a fixed cell", "program": "dft", "known_error": "In 25 pure metals the vacancy's energy was 0.3 eV from the measured one on average and up to 1.1 eV off, and five vacancies other than O's in compounds with a gap were 0.2 to 1.1 eV too low; no alloy or metallic compound was checked, and of magnetic compounds only two oxides, whose O vacancies were 0.3 and 0.9 eV too high."}, "notes": ["It is in a supercell of 96 atoms that repeats every 11.3 Å.", "In the compound the chemical potential of Bi is at most its element's, and wherever it is lower, the vacancy costs less by as much.", "Only the neutral defect was calculated, though in a crystal with a gap a charged one may cost less.", "The values leave out spin–orbit coupling.", "The remaining notes are on the crystal's structure and ground state.", "With spin–orbit coupling a gap in r²SCAN is usually too narrow, so it needn't be nearer the real one than the gap without."], "caution": "Some of these results are doubtful; see the notes after them.", "structure": {"cell": {"a": 5.66, "b": 11.801, "c": 4.985}, "sites": [["Bi", "4c", 0.25, 0, 0.2209], ["Ta", "4d", 0.6361, 0.25, 0.25], ["O", "8e", 0.0849, 0.0977, 0.9123], ["O", "8e", 0.1435, 0.6959, 0.0058]], "relaxed_in": "r²SCAN", "starting_structure": "a measured one from the Crystallography Open Database"}, "values": {"formation_energy_with_its_atom_put_in_its_element_eV": 6.95, "the_same_with_no_atom_moved_eV": 9.32, "element_as": "rhombohedral Bi (space group R-3m)", "change_of_net_moment_muB": 1.0}, "ground_state": {"method": "r²SCAN", "program": "dft", "energy_above_hull_meV_per_atom": 0, "magnetic_order": "none"}, "notes_on_the_results": {"notes": ["Relaxing moves the nearest atoms: 4 O by between 0.21 Å inwards and 0.11 Å outwards. That counts only the distance from the site, and the whole move is up to 1.18 Å. The distances that shorten by 0.4 Å or more, to under 3.6 Å, are 1 O–O from 2.96 to 1.31 Å, 1 Bi–O from 2.75 to 2.29 Å, 1 O–Ta from 3.97 to 3.10 Å, 1 O–Ta from 3.54 to 3.10 Å, 1 Bi–O from 3.99 to 3.14 Å and 2 O–O from 3.46 to 3.01 Å.", "The crystal's gap in r²SCAN is 3.54 eV, and the vacancy leaves 1.0 empty states in it, about 1.4 eV above the valence band.", "Many real oxides, nitrides and halides trap a hole on one or two anions beside a cation's vacancy, and a functional without exact exchange tends to spread it. So such a vacancy's empty levels may lie much deeper in the gap, and nothing here shows that it is a shallow acceptor.", "A learned potential (PET-OMat) gave DFT its first guess. It also pushed the atoms around this vacancy to look for other minima, and the lowest that it reached in that way led DFT to the form that counts. Such a search can miss a still lower one. Four further starting structures for DFT had a new bond between two of the vacancy's anions. Those gave no clearly lower form. Also relaxed: the same site from a starting structure with bonded anions, 0.02 eV higher (its largest move is O's 0.91 Å, its shortest new contact is O–O at 1.31 Å and its highest filled level lies about 0.6 eV above the valence band); the same site from a starting structure with bonded anions, 0.27 eV higher (its largest move is O's 1.57 Å, its shortest new contact is O–O at 1.30 Å and its highest filled level lies about 0.6 eV above the valence band); the same site from a starting structure with bonded anions, 0.29 eV higher (its largest move is O's 1.62 Å and its shortest new contact is O–O at 1.32 Å); the same site from its first guess, 1.05 eV higher.", "The remaining notes are on the crystal's structure and ground state.", "Without spin–orbit coupling, a wide gap in r²SCAN of an oxide of Bi is typically within about 10% of the measured edge of absorption."]}, "run_times": {"this_property": ["The learned potential PET-OMat, relaxations of a supercell with a vacancy (95 atoms, 1 defect position): 1.7 min on 16 vCPUs (Intel Xeon).", "r²SCAN relaxation in a fixed cell, 12 runs (6 k-points): from 59 s (95 atoms, 6 steps) to 2.5 min (95 atoms, 17 steps) on 16 vCPUs (AMD EPYC), summing to 22 min.", "r²SCAN single point, 15 runs (95 atoms, spin-polarised): from 53 s (6 k-points) to 3.8 min (3×3×3 k-mesh) on 16 vCPUs (AMD EPYC), summing to 24 min.", "r²SCAN single point, 2 runs (24 atoms): 8 s (24 k-points) and 34 s (108 k-points) on 4 vCPUs.", "Together these used 13 vCPU-hours.", "Its runs, timed or not, include those on the perfect crystal, but not any shared ones behind its element's energy."]}}